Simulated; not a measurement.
{"formula": "BaMo(PO4)2", "space_group": "P-3", "property": "orbital make-up of the electronic states", "method": {"name": "r²SCAN+U (U = 2.7 eV on Mo), with Löwdin's projections of the states", "program": "our DFT code", "known_error": "In our tests on eleven compounds of Cr to Ni, VASP's U, which acts on other orbitals than our DFT code's, gave the d states 1 to 9 points more of the valence edge, in one made the lowest empty state another band's, and moved the d states' centre up by up to 0.4 eV and the anion's p down by up to 0.6 in the five where those were compared, while another choice of orbitals often changes a share by 10 to 60% of itself."}, "notes": ["Our DFT code projects the states on free atoms' orbitals, made orthogonal by Löwdin's method, and our own script averages over energy, so counts and shares are approximate.", "A shell's centre is the mean energy of the middle 80% of its filled states, over all its element's atoms, and its marks are the means around their 10% and 90% points. Its count includes its share of the bonds, so a formally empty shell has one too.", "What a shell has below the lowest energy that is counted, as in the 2s bands of N, O and F, is left out, so its count can be short.", "Energies are from the valence-band top, and states are counted down to −12 eV, or −17 for Ba 5p. A shell may have gaps between its marks, so its centre is a mean and needn't be a level. Weight in a distant band can pull a mark far out, and the centre too.", "The U lowers the filled states of the shell that it acts on and raises the empty ones, so these figures depend on its size.", "The shares of the highest filled and the lowest empty state are means over any states that are degenerate with them. Those within 0.3 eV can differ, since a flatter band nearby can outweigh that state.", "The rest of the states lies in shells that aren't named, such as most elements' outer s, or in no orbital, as between the atoms. Most metals' empty p shells aren't projected on, so their neighbours' counts and shares take in part of that weight.", "The empty d shell of Ba is projected on for the shares, and not for the counts.", "The d shell of Ba is wide enough to take in part of the neighbours' states, so its weight in the filled states can be too high.", "These states are calculated without spin–orbit coupling, which would split Ba 5p.", "The remaining notes are on the crystal's structure and ground state.", "The gap in r²SCAN+U may be too narrow, but a U on Mo or W can also open a gap in a crystal that is really a metal.", "r²SCAN+U can choose the wrong magnetic order, or give one to a crystal that really has none."], "caution": "The crystal's structure or ground state is in some doubt; see the notes after the results.", "values": {"filled_shells": {"Ba 5p": {"electrons_per_atom": 6.0, "centre_eV": -11.35, "lower_mark_eV": -11.5, "upper_mark_eV": -10.7}, "Mo 4d": {"electrons_per_atom": 3.7, "centre_eV": -3.82, "lower_mark_eV": -8.1, "upper_mark_eV": -0.2}, "P 3p": {"electrons_per_atom": 1.0, "centre_eV": -6.05, "lower_mark_eV": -7.6, "upper_mark_eV": -3.2}, "O 2p": {"electrons_per_atom": 5.0, "centre_eV": -3.82, "lower_mark_eV": -7.5, "upper_mark_eV": -1.6}}, "shares_within_0.3_eV_of_the_valence_band_top_percent": {"Mo 4d": 48, "O 2p": 47, "Ba 5d": 1, "P 3p": 1, "the rest": 3}, "shares_within_0.3_eV_of_the_conduction_band_bottom_percent": {"Mo 4d": 70, "O 2p": 24, "P 3p": 2, "Ba 5d": 1, "the rest": 4}, "shares_of_the_highest_filled_state_percent": {"O 2p": 50, "Mo 4d": 47, "the rest": 3}, "shares_of_the_lowest_empty_state_percent": {"Mo 4d": 72, "O 2p": 19, "P 3p": 4, "the rest": 4}, "other_spins_edge_below_the_valence_band_top_eV": 1.29, "other_spins_edge_above_the_conduction_band_bottom_eV": 1.23, "top_and_bottom_have_opposite_spins": false}, "structure": {"cell": {"a": 4.908, "c": 7.824}, "sites": [["Ba", "1a", 0, 0, 0], ["Mo", "1b", 0, 0, 0.5], ["P", "2d", "1/3", "2/3", 0.2739], ["O", "2d", "1/3", "2/3", 0.0805], ["O", "6g", 0.0619, 0.3487, 0.339]], "relaxed_in": "r²SCAN+U (U = 2.7 eV on Mo)", "starting_structure": "a calculated one from the Alexandria database"}, "ground_state": {"method": "r²SCAN+U", "program": "our DFT code", "energy_above_hull_meV_per_atom": 6, "magnetic_order": "ferromagnetic", "kind_of_order_is_decided_in_this_method": false}, "notes_on_the_results": {"notes": ["The highest energy at which Ba 5p holds most of the states is −11.20 eV, and the next band begins 1.70 eV above that.", "The remaining notes are on the crystal's structure and ground state.", "The crystal lies 6 meV per atom above another structure of this formula, one from the Materials Project in space group P-1.", "The magnetic order is undecided, since the lowest states are too close to rank with confidence.", "The electrons with a U may settle in several states, and this is the lowest that a search found in this cell."]}, "run_times": {"this_property": ["Our DFT code, r²SCAN+U single point with density of states, 2 runs (12 atoms, 144 k-points, 1,183-point k-mesh for the density of states, spin-polarised): 24 to 25 s each on 16 vCPUs (AMD EPYC).", "Of these, the runs added for the analysis of the shells (methods run: r²SCAN+U) used 6.4 vCPU-minutes.", "Of these, the runs added for the analysis of the band edges (methods run: r²SCAN+U) used 6.7 vCPU-minutes.", "A calculation may also rest on runs that weren't added for it."]}}